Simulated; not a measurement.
{"formula": "SrMgZn2", "space_group": "P6_3/mmc", "property": "relaxed structure and formation energy", "method": {"name": "r²SCAN", "program": "dft", "known_error": "On alloys and other crystals with few anions or none in our tests, it missed measured formation enthalpies by 0.05 eV per atom and volumes by 1.5% on average. Its competing phases and elements may have used any of our builds. Put on one zero, their energies agreed within 0.13 meV per atom in nine of ten, but about one magnetic run in fifty ended in another state."}, "notes": ["A learned potential took the relaxation's first steps, and DFT finished it. No distortion of lower symmetry was looked for, except any that an order of spins or orbitals brings, so the crystal may be unstable against one.", "The hull is built from a list of measured and predicted phases of these elements, in the same method. Most of those were relaxed by a learned potential and then loosely by DFT, which in a few left the potential's cell as it was.", "The states at the Fermi level are averaged over about 0.1 eV.", "The formation energy is relative to fcc Sr (ferromagnetic in r²SCAN, unlike the real metal; the moments lower that metal by about 8 meV per Sr atom), hcp Mg and hcp Zn."], "values": {"formation_energy_eV_per_atom": -0.174, "energy_above_hull_meV_per_atom": 30, "cohesive_energy_eV_per_atom": 1.79, "band_gap_eV": 0.0, "states_at_fermi_level_per_eV_per_atom": 0.49, "unenhanced_sommerfeld_coefficient_mJ_per_K2_per_mol_of_atoms": 1.15, "density_g_per_cm3": 3.99, "volume_Å3_per_atom": 25.28, "magnetic_order": "none", "dimensions_of_bonding": 3, "is_polar": false, "nearest_neighbours_Å": {"Mg–Zn": 2.7, "Sr–Zn": 3.27}, "neighbours": {"Sr": "8 Zn (2 at 3.27 and 6 at 3.49 Å) and 6 Mg at 3.83 Å", "Mg": "6 Zn at 2.70 Å and 6 Sr at 3.83 Å [icosahedron]", "Zn": "3 Mg at 2.70 Å, 3 Zn at 2.83 Å and 4 Sr (1 at 3.27 and 3 at 3.49 Å)"}, "lowest_mixture_of_other_formulas": [{"formula": "SrMg2Zn", "space_group": "Cmcm", "share_of_atoms": 0.429, "formation_energy_eV_per_atom": -0.156, "structure_is_from": "Alexandria"}, {"formula": "SrZn2", "space_group": "Imma", "share_of_atoms": 0.321, "formation_energy_eV_per_atom": -0.246, "structure_is_from": "the Materials Project"}, {"formula": "SrMgZn5", "space_group": "Pnma", "share_of_atoms": 0.25, "formation_energy_eV_per_atom": -0.232, "structure_is_by_analogy": true}], "energy_above_that_mixture_meV_per_atom": 30}, "structure": {"cell": {"a": 4.593, "c": 11.071}, "sites": [["Sr", "2c", "1/3", "2/3", 0.25], ["Mg", "2a", 0, 0, 0], ["Zn", "4f", "1/3", "2/3", 0.5451]], "relaxed_in": "r²SCAN", "before_relaxation": {"source": "a calculated one from the Alexandria database", "space_group": "P6_3/mmc", "cell": {"a": 4.654, "c": 10.96}, "sites": [["Sr", "2c", "1/3", "2/3", 0.25], ["Mg", "2a", 0, 0, 0], ["Zn", "4f", "1/3", "2/3", 0.549]]}}, "notes_on_the_results": {"notes": ["Another structure of this formula, one from Alexandria in space group Pnma, lies 15 meV per atom below the crystal. That structure has a formation energy of −0.189 eV per atom and 24.7 Å³ per atom, and is listed with 16 atoms in its primitive cell. On its own mesh of k-points, that structure's gap is zero in r²SCAN.", "No lower state came from starting with parallel spins. The first, coarse run had moments, which died in the relaxation."]}, "run_times": {"relaxation_and_ground_state": ["The learned potential PET-MAD, first guess at the structure, which DFT may not use (8 atoms): 11 s on 4 vCPUs (AMD EPYC).", "r²SCAN single point, 5 runs (8 atoms): from 10 s (256 k-points, light settings) to 23 s (256 k-points, spin-polarised, light settings) on 4 vCPUs (Intel Xeon), summing to 91 s.", "r²SCAN relaxation, 2 runs (8 atoms, 4 steps): 10 s (605 k-points) and 11 s (256 k-points, spin-polarised) on 16 vCPUs.", "r²SCAN single point with band energies (8 atoms, 324 k-points, bands at 104 k-points): 23 s on 4 vCPUs (Intel Xeon).", "Together these used 14 vCPU-minutes."]}}